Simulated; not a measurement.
{"reaction": "SiMe4 + H2O → SiMe3(OH) + CH4", "what": "Exchange of Me in tetramethylsilane with H2O, in the gas", "ligands": {"Me": "methyl", "OH": "hydroxo"}, "about": "Each species is calculated as one uncharged molecule in vacuum, in its lowest form found, whatever its form in a real solid, liquid or vapour. Molecules are chosen to fill series, and some have never been made.", "series": ["Exchange of Me in MMe4 with H2O, in the gas", "Exchange of X in SiMe3X with H2O, in the gas", "Exchange of X in SiX4 with H2O, in the gas", "Exchange of Me in SiMe3Z with H2O, in the gas", "Exchange of Me in SiMeZ3 with H2O, in the gas", "Exchange of Me in SiMe4 with a co-reactant, in the gas"], "method": {"program": "The DFT code, in Gaussian basis sets, with all electrons and scalar relativity (X2C).", "structures": "Shapes, conformers and spins were searched with the learned potential OrbMol-v2. The lowest few of each spin were then relaxed in PBE0-D3(BJ), which also gave the harmonic vibrations. That used x2c-TZVPPall on C and H, and the energies' basis on other atoms.", "energies": "Single points on those structures, each with a search for lower electronic states, in x2c-TZVPPall (quadruple zeta from K on) with added diffuse functions, and with no counterpoise correction. Open shells are unrestricted, and so is a singlet where that lowers it. Each species has the spin that is lowest in ωB97M-V, which is the main method. ωB97M(2) is a double hybrid.", "CCSD(T)": "On restricted Hartree–Fock orbitals, in x2c-TZVPPall, plus MP2's change on going to x2c-QZVPPall with added diffuse functions. Hf to Hg instead have cc-pwCVTZ-PP and cc-pwCVQZ-PP, with core potentials. The valence is correlated, with any shells just under it, and the rest is frozen. It isn't extrapolated to a complete basis.", "thermal_terms": "An ideal gas at 1 bar, of rigid rotors with PBE0-D3(BJ)'s unscaled harmonic vibrations. The entropy of modes under about 100 cm⁻¹ is damped by Grimme's formula. Only one conformer counts, so entropies and free energies of floppy molecules are rough. All the methods share these terms, and the spin–orbit shift.", "charges_and_bond_orders": "Intrinsic charges and spin populations come from the DFT code's own form of intrinsic atomic orbitals, and bond orders are Wiberg–Mayer indices in similar orbitals.", "spin_orbit_coupling": "Only degenerate radicals' first-order lowering is counted, from their PBE0 orbitals, or for a free atom from the DFT code's built-in PBE atom."}, "check_against_measurements": "On 30 measured exchange enthalpies (nearly all the mean, per ligand, of replacing all of a centre's halides, methyls or hydrides with HF or water), ωB97M-V is off by a mean of 5 kJ/mol (11%), and passes the marks that were set beforehand. Its changes between like molecules are 19% off, and 58 of the 58 clear ones have the right sign. The other methods' mean errors are PBE0-D3(BJ) 15% on 32, r²SCAN-D4 10% on 32, ωB97M(2) 9.7%, CCSD(T) 7.6%. Cases that the two ωB97M functionals were probably fitted to don't count for those.", "check_of_the_search": "Of 139 random reactions that were searched again, with 2.5 times the effort and other random starts, 0 of 263 species and 2 of 32 saddles came out over 4 kJ/mol lower. The largest fall in a barrier was 41 kJ/mol (13%). The reaction enthalpies moved by a mean of 0.1 kJ/mol (0.04%). That leaves out 1 whose repeat hadn't ended.", "products_less_reactants": {"enthalpy_at_298_K_kJ_per_mol": {"ωB97M-V": -102.2, "PBE0-D3(BJ)": -95.3, "r²SCAN-D4": -105.7, "ωB97M(2)": -102.9, "CCSD(T)": -103.1}, "agreement": "The 5 values agree on its sign. They span 10 kJ/mol, or 10% of ωB97M-V's.", "its_parts_kJ_per_mol": {"ωB97M-V electronic energy": -102.8, "spin–orbit shift": 0.0, "PBE0-D3(BJ) zero-point energy": 1.5, "heating to 298 K": -0.9}, "PBE0-D3(BJ)_entropy_at_298_K_J_per_mol_K": 11, "ωB97M-V_Gibbs_energy_at_1_bar_kJ_per_mol": {"298 K": -106, "500 K": -108, "700 K": -109}, "D3(BJ)_dispersion's_part_of_PBE0's_value_kJ_per_mol": 3.5}, "barrier": {"path": "One step, in the reactant's spin, in which one molecule of the co-reactant binds to the centre, and passes a hydrogen to the leaving ligand's donor atom. No other mechanism was searched, and one may be faster. Any complex of the two reactants isn't calculated here. Where a Lewis acid meets a base such as NH3 or H2O, the barrier from their complex can be higher by 100 kJ/mol or more.", "search": "It's the lowest found in 16 tries with the learned potential OrbMol-v2, refined in PBE0-D3(BJ). It was followed downhill to both sides in PBE0-D3(BJ) too.", "check_against_measurements": "This kind of step is unchecked, as the check had no such case. A check on 9 measured activation energies (of β-hydride elimination from alkyls of B, Al and Ga, and of the decay of SiH4, Si2H6 and GeH4) missed its marks, as only 5 gave a saddle in PBE0. With ωB97M-V added for such saddles, 9 of the same cases give one, and ωB97M-V is off by a mean of 10 kJ/mol (6.3%), and most on Si2H6, whose saddle lies under its products. Its changes between like molecules are 83% off, and too few are clear for a verdict.", "from_the_separate_reactants_to_the_saddle_without_tunnelling": {"enthalpy_at_298_K_kJ_per_mol": {"ωB97M-V": 196.9, "PBE0-D3(BJ)": 190.2, "r²SCAN-D4": 181.5, "ωB97M(2)": 204.0, "CCSD(T)": 205.3}, "agreement": "The 5 values agree on its sign. They span 24 kJ/mol, or 12% of ωB97M-V's.", "its_parts_kJ_per_mol": {"ωB97M-V electronic energy": 205.0, "spin–orbit shift": 0.0, "PBE0-D3(BJ) zero-point energy": -2.1, "heating to 298 K": -6.0}, "PBE0-D3(BJ)_entropy_at_298_K_J_per_mol_K": -136, "ωB97M-V_Gibbs_energy_at_1_bar_kJ_per_mol": {"298 K": 238, "500 K": 266, "700 K": 295}, "D3(BJ)_dispersion's_part_of_PBE0's_value_kJ_per_mol": -8.8}, "saddle_in_PBE0-D3(BJ)": {"imaginary_wavenumber_cm⁻¹": 1250, "breaking": [{"bond": "O–H", "length_Å": 1.225, "order": 0.37}, {"bond": "Si–C", "length_Å": 2.266, "order": 0.37}], "forming": [{"bond": "C–H", "length_Å": 1.357, "order": 0.4}, {"bond": "Si–O", "length_Å": 1.964, "order": 0.38}], "moving_hydrogen's_intrinsic_charge_e": 0.32, "centre's_intrinsic_charge_e": 1.32, "atoms_Å": "Si 0.000 0.000 0.000; C -0.947 -1.117 1.188; H -1.689 -1.709 0.643; H -1.496 -0.524 1.923; H -0.289 -1.810 1.716; C -1.217 1.461 -0.085; H -1.326 1.845 0.935; H -0.869 2.283 -0.713; H -2.211 1.168 -0.430; C 1.579 0.801 0.600; H 2.170 1.146 -0.252; H 2.194 0.090 1.152; H 1.367 1.668 1.228; C -0.188 0.011 -2.258; H -1.273 0.024 -2.336; H 0.191 -0.566 -3.113; H 0.204 1.020 -2.374; O 1.016 -1.554 -0.641; H 0.456 -0.948 -1.546; H 0.595 -2.393 -0.443"}}, "rates": {"method": "Transition-state theory for this one path, with no tunnelling or recrossing, for a free precursor molecule in 100 Pa of the co-reactant. It's capped where the step or its reverse would outrun the collisions of hard spheres 5 Å across. Where the two bind by over about 90 kJ/mol, most of the precursor can be held as their complex, and reacts more slowly than this. It's the forward rate alone, in the high-pressure limit, so a small molecule at a reactor's pressure can be far slower, and a surface far faster. The rates aren't checked against measurements, and an error of 10 kJ/mol changes one 8-fold at 300 °C. The methods share their entropies, whose error can be tenfold too, and isn't in the spread.", "200 °C": {"log10_of_the_rate_per_s": {"ωB97M-V": -19.0, "PBE0-D3(BJ)": -18.2, "r²SCAN-D4": -17.3, "ωB97M(2)": -19.8, "CCSD(T)": -19.9}, "spread_across_methods_in_powers_of_ten": 2.6, "in_ωB97M-V": {"set_by": "the saddle", "ΔH_kJ_per_mol": 197, "log10_of_the_prefactor_of_exp(−ΔH/RT)_per_s": 2.8}}, "300 °C": {"log10_of_the_rate_per_s": {"ωB97M-V": -15.1, "PBE0-D3(BJ)": -14.5, "r²SCAN-D4": -13.7, "ωB97M(2)": -15.8, "CCSD(T)": -15.9}, "spread_across_methods_in_powers_of_ten": 2.2, "in_ωB97M-V": {"set_by": "the saddle", "ΔH_kJ_per_mol": 198, "log10_of_the_prefactor_of_exp(−ΔH/RT)_per_s": 2.9}}, "400 °C": {"log10_of_the_rate_per_s": {"ωB97M-V": -12.4, "PBE0-D3(BJ)": -11.9, "r²SCAN-D4": -11.2, "ωB97M(2)": -13.0, "CCSD(T)": -13.1}, "spread_across_methods_in_powers_of_ten": 1.8, "in_ωB97M-V": {"set_by": "the saddle", "ΔH_kJ_per_mol": 199, "log10_of_the_prefactor_of_exp(−ΔH/RT)_per_s": 3.0}}}, "species": [{"species": "SiMe4", "name": "tetramethylsilane", "formula": "C4H12Si", "spin": "singlet", "starts_relaxed": {"by the learned potential": 16, "by DFT, until clearly higher": 1}, "in_PBE0-D3(BJ)": {"bonds_to_the_centre": [{"ligand": "Me", "count": 4, "distances_Å": {"Si–C": 1.875}, "bond_order": 0.89, "relaxed_force_constant_N_per_m": 283, "ligand's_intrinsic_charge_e": -0.3}], "angles_degrees": {"C–Si–C": [109]}, "centre's_charge_e": {"intrinsic": 1.2, "Bader": 2.85}, "dipole_moment_D": 0.0, "highest_filled_level_eV": -8.31, "orbital_gap_eV": 8.05, "zero_point_energy_kJ_per_mol": 386.2, "entropy_at_298_K_J_per_mol_K": 356, "strongest_harmonic_infrared_bands_[cm⁻¹,km/mol]": [[701, 35], [878, 372], [1272, 127], [3042, 24], [3127, 96]], "atoms_Å": "Si 0.000 0.000 0.000; C -0.855 -1.316 1.028; H -1.869 -1.500 0.667; H -0.923 -1.015 2.076; H -0.310 -2.262 0.988; C -0.970 1.602 0.102; H -1.040 1.956 1.133; H -0.495 2.389 -0.489; H -1.987 1.471 -0.275; C 1.735 0.277 0.657; H 1.714 0.607 1.698; H 2.259 1.040 0.077; H 2.325 -0.641 0.611; C 0.090 -0.564 -1.787; H -0.908 -0.733 -2.198; H 0.650 -1.497 -1.878; H 0.586 0.184 -2.411"}}, {"species": "H2O", "name": "water", "formula": "H2O", "smiles": "O", "spin": "singlet"}, {"species": "SiMe3(OH)", "name": "hydroxytrimethylsilane", "formula": "C3H10OSi", "spin": "singlet", "starts_relaxed": {"by the learned potential": 24, "by DFT, until clearly higher": 1}, "in_PBE0-D3(BJ)": {"bonds_to_the_centre": [{"ligand": "Me", "count": 3, "distances_Å": {"Si–C": 1.87}, "bond_order": 0.85, "relaxed_force_constant_N_per_m": 286, "ligand's_intrinsic_charge_e": -0.32}, {"ligand": "OH", "count": 1, "distances_Å": {"Si–O": 1.661}, "bond_order": 0.79, "relaxed_force_constant_N_per_m": 433, "ligand's_intrinsic_charge_e": -0.47}], "angles_degrees": {"C–Si–C": [109, 111], "C–Si–O": [105, 110]}, "centre's_charge_e": {"intrinsic": 1.41, "Bader": 2.97}, "dipole_moment_D": 1.3, "highest_filled_level_eV": -7.99, "orbital_gap_eV": 7.66, "zero_point_energy_kJ_per_mol": 326.9, "entropy_at_298_K_J_per_mol_K": 370, "strongest_harmonic_infrared_bands_[cm⁻¹,km/mol]": [[743, 62], [858, 114], [888, 249], [929, 90], [1275, 119]], "atoms_Å": "Si 0.000 0.000 0.000; C 1.639 -0.864 0.254; H 2.250 -0.335 0.989; H 1.491 -1.885 0.611; H 2.212 -0.913 -0.675; C -0.991 0.028 1.575; H -0.461 0.569 2.361; H -1.182 -0.986 1.931; H -1.954 0.517 1.418; C 0.304 1.733 -0.632; H -0.638 2.258 -0.802; H 0.889 2.314 0.086; H 0.858 1.723 -1.574; O -0.938 -0.849 -1.076; H -0.595 -0.974 -1.959"}}, {"species": "CH4", "name": "methane", "formula": "CH4", "smiles": "C", "spin": "singlet"}], "run_times": ["search over shapes, conformers and spins, with the learned potential OrbMol-v2, 4 runs (3 to 17 atoms): 13 to 23 s each on 4 vCPUs (AMD EPYC).", "PBE0-D3(BJ) relaxations and vibrations, in the DFT code (17 atoms): 22 s on 8 vCPUs (AMD EPYC).", "single points in four functionals, with PBE0's charges and bond orders, in the DFT code, 2 runs (17 to 20 atoms): 44 to 53 s each on 8 vCPUs (AMD EPYC).", "PBE0-D3(BJ) relaxations and vibrations, in the DFT code, 3 runs (3 to 15 atoms): 7 to 35 s each on 4 vCPUs (AMD EPYC).", "single points in four functionals, with PBE0's charges and bond orders, in the DFT code, 3 runs (3 to 15 atoms): 13 to 58 s each on 4 vCPUs (AMD EPYC).", "CCSD(T) in a triple-zeta basis, and MP2 in a quadruple-zeta one, in the DFT code, 3 runs (15 to 20 atoms): 36 to 112 s each on 16 vCPUs (AMD EPYC).", "CCSD(T) in a triple-zeta basis, and MP2 in a quadruple-zeta one, in the DFT code, 2 runs (3 to 5 atoms): 3 to 5 s each on 4 vCPUs (AMD EPYC).", "search for the saddle point, with the learned potential OrbMol-v2 (20 atoms): 309 s on 4 vCPUs (AMD EPYC).", "PBE0-D3(BJ) saddle search and vibrations, in the DFT code (20 atoms): 115 s on 8 vCPUs (AMD EPYC)."]}